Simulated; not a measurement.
{"formula": "RbPuTiBr6", "space_group": "Cc", "property": "refractive index and optical absorption", "method": {"name": "r²SCAN+U+rVV10 by independent particles, moved to HSE06's gap, without excitons, local fields, phonons or spin–orbit coupling", "program": "dft", "known_error": "We have no test on magnets, and in our tests on 54 other crystals with direct gaps over 1.2 eV, it missed the refractive index measured below the gap by 3% on average."}, "notes": ["Spin–orbit coupling, which is left out, splits a partly filled f shell, and may change the gap and this spectrum markedly.", "HSE06 can hold up moments and open a false gap in a compound that is really a metal, as many with one d electron or a mixed valence are.", "The onsets share the error of HSE06's gap. We have no test on such magnets, and in our tests on four magnetic dioxides of actinides HSE06 missed the measured gap by 0.3 eV on average.", "Coordinates of k are in the reciprocal axes of the conventional cell.", "The remaining notes are on the crystal's structure and ground state.", "A partly filled 5f shell has several states in r²SCAN, and a calculation can end in one that is up to 0.1 eV per atom above the lowest, with another gap and another ranking of the magnetic orders.", "r²SCAN puts the filled 5f levels of plutonium too high and the empty ones too low, so the real gap may be much wider than r²SCAN's, as it was by 1.5 to 2 eV in our tests of three dioxides.", "r²SCAN+U+rVV10 can choose the wrong magnetic order, or give one to a crystal that really has none.", "With a U, an order of the d orbitals can distort a crystal far more than it really does."], "caution": "Some of these results are doubtful; see the notes after them.", "structure": {"cell": {"a": 7.2, "b": 12.526, "c": 14.553, "beta": 90.1}, "sites": [["Rb", "4a", 0, 0.0015, 0], ["Pu", "4a", 0.0011, 0.3326, 0.25], ["Ti", "4a", 0.4998, 0.1675, 0.2502], ["Br", "4a", 0.1308, 0.4909, 0.6409], ["Br", "4a", 0.1714, 0.1881, 0.6396], ["Br", "4a", 0.2033, 0.1856, 0.1344], ["Br", "4a", 0.3045, 0.3207, 0.8595], ["Br", "4a", 0.324, 0.3065, 0.3635], ["Br", "4a", 0.3726, 0.0093, 0.3619]], "relaxed_in": "r²SCAN+U+rVV10 (U = 1.4 eV on Ti)", "starting_structure": "a calculated one from the Alexandria database"}, "values": {"refractive_index_at_long_wavelengths": 1.84, "electronic_permittivity": 3.37, "refractive_index_at_589_nm": 1.67, "refractive_index_at_589_nm_by_polarisation": {"along a": 1.54, "along b": 1.66, "along c": 1.79}, "birefringence_at_long_wavelengths": 0.128, "birefringence_at_589_nm": 0.248, "abbe_number": null, "onset_of_direct_absorption_at_1_per_μm_eV": 1.67, "onset_above_band_gap_eV": 0.0, "onset_of_direct_absorption_at_10_per_μm_eV": 1.73, "direct_absorption_at_589_nm_per_μm": 0.23, "efficiency_of_an_ideal_solar_cell_0.5_μm_thick_by_direct_absorption_percent": 11.0}, "ground_state": {"method": "r²SCAN+U+rVV10", "program": "dft", "energy_above_hull_meV_per_atom": 49, "magnetic_order": "ferromagnetic"}, "notes_on_the_results": {"notes": ["Every transition is moved up by 0.99 eV, which makes the least direct gap 1.67 eV, as in HSE06. That is also its band gap.", "The transition across r²SCAN+U+rVV10's least direct gap, at the zone-boundary point k = (0, 1, 0), is weak: its Kane energy 2|p|²/m is 0.02 eV, as a mean over polarisations. Several states lie at each end, and the Kane energy is summed over those at one end. No transition at that point up to 3.0 eV higher has a mean Kane energy of 1 eV. But absorption is strong just above that gap, so the transition across the least direct gap doesn't describe the edge.", "Some polarisation reaches 1 per μm at 1.67 eV, and at 1.76 eV all of them do, a spread of 0.08 eV. The first polarisation lies along a and the last along c, 90° apart.", "Up to 9 eV, the mean ε₂, smoothed by 0.1 eV, has peaks of 2.1 at 1.8 eV, 0.90 at 4.6 eV and 3.7 at 7.4 eV.", "Light of 589 nm lies above the direct gap, so the index there is the real part of a complex one, which we haven't tested and which can change fast with the wavelength. The mean index rises by 0.7112 from 656 to 486 nm, for an Abbe number of 0.9, which doesn't count, since the crystal absorbs at or near those wavelengths.", "Sunlight (AM1.5G) offers 23.4 mA/cm² above the band gap of 1.67 eV, of which a film 500 nm thick on a mirror, with no reflection at its front, absorbs 8.9. With only the radiative loss of a perfect absorber with that gap, a film's efficiency would be 11.0%. That is as uncertain as the absorption near the edge.", "The shift exceeds the gap that it corrects, so the strength of the absorption near the edge is uncertain. Where that absorption is strong, the index is uncertain too, even at long wavelengths. In a magnet one shift for all transitions is crude, and those within an ion's own shell, which colour many such crystals, are missing. With Pu, spin–orbit coupling could lower the edge by anything from almost nothing to about 1.2 eV, and no value from this spectrum is corrected for that. If p, d or f levels of Pu form a band edge, spin–orbit coupling mixes them, which can brighten a weak or forbidden transition, though not one that parity forbids, and can shrink the spread between polarisations. r²SCAN+U+rVV10 misplaces the f levels of Pu, so the transitions from or to them are unreliable.", "The remaining notes are on the crystal's structure and ground state.", "The crystal's relaxation began in space group P-31c with 18 atoms in the primitive cell, and didn't keep that symmetry.", "The ground state's moments on plutonium are the spins alone, without the orbital moments that spin–orbit coupling brings. The real moments on plutonium, and their order, may be quite different, or they may vanish."]}, "run_times": {"this_property": ["HSE06 single point with band energies, with its SCF unconverged, 2 runs (18 atoms, 12 k-points, bands at 4 k-points, spin-polarised): 36 to 55 s each on 32 vCPUs (AMD EPYC).", "PBEsol+U single point, 2 runs (18 atoms, 4 k-points, spin-polarised): 10 to 56 s each on 4 vCPUs (AMD EPYC).", "PBEsol+U search for the lowest filling of the orbitals (18 atoms, 4 k-points, spin-polarised, light settings): 76 s on 4 vCPUs (AMD EPYC).", "HSE06 single point with band energies (18 atoms, 12 k-points, bands at 4 k-points, spin-polarised): 6.3 min on 32 vCPUs (AMD EPYC).", "r²SCAN+U+rVV10 single point with independent-particle optics, with its SCF unconverged (18 atoms, 72 k-points, 145 empty bands, spin-polarised): 5.1 min on 16 vCPUs (AMD EPYC).", "r²SCAN+U+rVV10 single point with independent-particle optics (18 atoms, 72 k-points, 145 empty bands, k·p interpolation between the k-points, spin-polarised): 22 min on 32 vCPUs (AMD EPYC).", "r²SCAN+U+rVV10 single point with independent-particle optics (18 atoms, 72 k-points, 1 k-point for the optics, 65 empty bands, spin-polarised): 12 min on 16 vCPUs (Intel Xeon).", "Together these used 21 vCPU-hours."]}}